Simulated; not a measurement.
{"formula": "Y2NiPtSi4", "space_group": "Amm2", "property": "Bader charges", "method": {"name": "r²SCAN, with Bader's analysis of the density", "program": "our DFT code", "known_error": "In our tests on over 100 crystals, our DFT code's and VASP's mean charges of an element differed by 0.01 e in the median, and by about 0.3 e at most, in perchlorates, where our DFT code's match a calculation with all the electrons."}, "notes": ["Sites are numbered by element in the order of the structure's list, and are given only where an element's atoms differ by 0.05 e or more.", "A Bader charge is not an oxidation state: in a salt it's usually smaller, and in an alloy it also counts how the atoms share the space.", "Our own script averages the atoms' charges, and gives any maximum of the density on a bond between two like atoms of a non-metal or metalloid to those atoms.", "Electrons between the atoms, as in an electride, count as an atom's unless the density has a maximum there.", "The values leave out spin–orbit coupling."], "structure": {"cell": {"a": 4.044, "b": 4.04, "c": 16.731}, "sites": [["Y", "2a", 0, 0, 0], ["Y", "2b", 0.5, 0, 0.2057], ["Ni", "2a", 0, 0, 0.7764], ["Pt", "2b", 0.5, 0, 0.4244], ["Si", "2a", 0, 0, 0.3441], ["Si", "2a", 0, 0, 0.6413], ["Si", "2b", 0.5, 0, 0.5663], ["Si", "2b", 0.5, 0, 0.8436]], "relaxed_in": "r²SCAN", "starting_structure": "a calculated one from the Open Quantum Materials Database"}, "values": {"mean_charges_e": {"Y": 1.72, "Ni": -0.98, "Pt": -2.33, "Si": -0.03}, "charges_of_unlike_sites_e": {"Si1": 0.59, "Si2": -0.76, "Si3": -0.54, "Si4": 0.59}, "mean_basin_volumes_Å3": {"Y": 14.9, "Ni": 15.3, "Pt": 25.1, "Si": 16.6}}, "ground_state": {"method": "r²SCAN", "program": "our DFT code", "energy_above_hull_meV_per_atom": 11, "magnetic_order": "none"}, "run_times": {"this_property": ["Our DFT code, r²SCAN single point with Bader charges (8 atoms, 630 k-points): 41 s on 4 vCPUs (AMD EPYC)."]}}